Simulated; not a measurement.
{"formula": "BiGaTe", "space_group": "Cm", "property": "point defect", "of": {"defect": "As on Te's site", "site": ["Te", "2a", 0.2502, 0, 0.6809]}, "method": {"name": "r²SCAN+rVV10 supercell at one k-point, searched from several starting structures in PBEsol, corrected for its size, and set against HSE06's band edges", "program": "VASP 6.6.1, with our DFT code for the band edges and the permittivity, and pydefect 0.10.1 for the correction", "known_error": "Twenty-four acceptors' levels were 0.26 eV from measured ones on average, and mostly too deep; formation energies were 0.5 eV off for Schottky and Frenkel pairs, nearly all in halides, and a like calculation of neutral oxygen vacancies was 0.8 eV off."}, "notes": ["The remaining notes are on the crystal's structure and ground state.", "The ground state's two gaps alone don't show whether spin–orbit coupling has inverted the bands.", "Without spin–orbit coupling, the gap in r²SCAN+rVV10 of a compound of Pb, Bi or Po can be far wider than the real one, as it is in PbTe and Bi₂Te₃.", "With spin–orbit coupling a gap in r²SCAN+rVV10 is usually too narrow, unless the bands are inverted, so it needn't be nearer the real one than the gap without."], "caution": "Some of these results are doubtful; see the notes after them.", "values": {"host_band_gap_eV": 1.5, "stable_charges": [0, -1], "transition_levels": [{"charges": "0/-1", "above_valence_band_eV": 0.11, "below_conduction_band_eV": 1.39, "kind": "probably a shallow acceptor"}], "formation_energy_with_fermi_level_at_valence_band_top_eV": {"0": 1.13, "-1": 1.24}, "formation_energy_with_fermi_level_in_mid_gap_eV": 0.49, "growth_for_these_energies": {"favours_the_defect": "most", "chemical_potentials_from_elements_at_0_K_eV": {"As": -0.52, "Te": -0.47}, "in_equilibrium_with": ["the phases into which the crystal would decompose, in its place", "solid GaTe from the Materials Project", "solid GaAs from the Materials Project"]}, "unpaired_electrons": {"0": 1, "-1": 0}}, "structure": {"cell": {"a": 16.307, "b": 4.151, "c": 6.856, "beta": 115.49}, "sites": [["Bi", "2a", 0, 0, 0], ["Bi", "2a", 0.4931, 0, 0.678], ["Ga", "2a", 0.1836, 0, 0.2512], ["Ga", "2a", 0.674, 0, 0.7872], ["Te", "2a", 0.2502, 0, 0.6809], ["Te", "2a", 0.7798, 0, 0.2101]], "relaxed_in": "r²SCAN+rVV10", "starting_structure": "a calculated one from the Alexandria database"}, "ground_state": {"method": "r²SCAN+rVV10", "program": "our DFT code", "energy_above_hull_meV_per_atom": 52, "magnetic_order": "none"}, "notes_on_the_results": {"notes": ["Charges from +1 to −1 were calculated, in a supercell of 48 atoms whose images lie 10.8 Å apart. There, at one mean-value k-point, away from Γ, VASP relaxed ten defect structures with PBEsol, and then, with r²SCAN+rVV10, the best at each charge that the defect held. A relaxation stops, often at its first step in the second functional, once it is predicted to gain under 4 meV more in the first or 8 meV in the second, and that gain is counted. One that runs out of steps may have up to 50 meV left. The size correction (after Kumagai and Oba) uses a static permittivity of 9.5 to 13.8 by axis. Of two sites it is on the one that is lowest at a charge of −1, by 0.07 eV in PBEsol. Its other charges were started only there, and on another site its levels may differ.", "Aligned by the mean electrostatic potential, HSE06's valence-band top lies 0.13 eV below r²SCAN+rVV10's, and its conduction-band bottom 0.20 eV above r²SCAN+rVV10's, whose gap is 1.16 eV with the supercell's settings. These values leave out spin–orbit coupling, which narrows the ground state's gap by 0.59 eV. Unless it is said below, a deep level stays put while those edges move, so its depth changes by that edge's shift.", "At a charge of 0 the hole has a wide orbital made of the band's own states, so that hole's energy is counted from the valence-band top, and moves with it from r²SCAN to HSE06.", "At a charge of −1, it has 3 Ga at 2.45 Å, where Te had 3 Ga at 2.67 Å. At a charge of 0, with one unpaired electron and 33% of the atoms' spin on one As and two Bi, it has 3 Ga at 2.45 Å, where Te had 3 Ga at 2.67 Å.", "These energies put the crystal 52 meV per atom above its competing phases of other formulas, so it is taken as level with them, which narrows the chemical potentials' range or fixes them.", "With the Fermi level at the valence-band top, the formation energy is 1.25 eV at a charge of +1. By these runs that charge is never stable, and in a larger cell the defect may not keep it.", "With the Fermi level less than 0.26 eV below the conduction-band bottom its energy is below zero, so it would form until it had pushed the Fermi level back. No growth is in equilibrium with so unstable a crystal. Its own atoms' chemical potentials are on average 0.05 eV higher than those that are used, and one element's may be many times that, which would shift the formation energies, but not the levels.", "The level (0/−1) is probably shallow, since nearly all of its depth is the correction for the cell's size. Only the nearest neighbours are listed, so longer bonds may be left out."]}, "run_times": {"this_property": ["Our DFT code, r²SCAN single point, 2 runs (6 atoms): 8 s (48 k-points) and 18 s (200 k-points) on 4 vCPUs (AMD EPYC).", "Our DFT code, r²SCAN single point with band energies, 5 runs (6 atoms): from 10 s (48 k-points, bands at 11 k-points) to 24 s (135 k-points, bands at 4 k-points) on 4 vCPUs, summing to 90 s.", "Our DFT code, HSE06 single point with band energies (6 atoms, 80 k-points, bands at 5 k-points): 3.4 min on 16 vCPUs (Intel Xeon).", "Our DFT code, r²SCAN DFPT Γ-point phonons, permittivity and Born charges with their ground state (6 atoms, 135 k-points, 525-point k-mesh for the density and further k-points of its own for the field's response): 2.6 min on 16 vCPUs (Intel Xeon).", "pydefect, finite-size charge corrections, 9 runs: 2 s each on 4 vCPUs (Intel Xeon), summing to 18 s.", "Its runs, timed or not, include those on the perfect crystal, and any on an element, but not those behind its hull of competing phases."]}}